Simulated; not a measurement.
{"formula": "Cs2LiTi3F12", "space_group": "R-3m", "property": "effective masses", "method": {"name": "r²SCAN+U without spin–orbit coupling or phonons, as the bare bands' conductivity masses, averaged over each edge's carriers at 300 K", "program": "The DFT code and BoltzTraP2 26.3.1"}, "notes": ["A carrier's mass is the harmonic mean over directions.", "The distance to the next band is the least at one k-point, among the states within 0.1 eV of the edge.", "A density-of-states mass is that of one band with both spins which would hold as many carriers.", "The moments are held in their order, which a real crystal may have lost at 300 K. Another order, even of nearly the same energy, can halve or double a heavy mass.", "Values are capped at 50 mₑ. A heavier mass is only rough, and the interpolation's noise can make it far too light.", "These masses can depend strongly on the U, and with the same U two codes differed by a quarter in one of our tests. Real carriers in such a crystal may hop as small polarons, which are left out.", "Coordinates of k are in the reciprocal axes of the conventional cell.", "The remaining notes are on the crystal's structure and ground state.", "In our tests on five chlorides and bromides, the gap in r²SCAN with a U was up to 1.5 eV too narrow. We have tested no fluoride, whose gap may be several eV too narrow.", "r²SCAN+U can choose the wrong magnetic order, or give one to a crystal that really has none.", "A U can give moments to a compound with one d electron that really has none, as it does the metal SrVO₃, and VO₂, whose ions really pair."], "caution": "Some of these results are doubtful; see the notes after them.", "structure": {"cell": {"a": 7.504, "c": 17.696}, "sites": [["Cs", "6c", 0, 0, 0.3699], ["Li", "3a", 0, 0, 0], ["Ti", "9d", 0.5, 0, 0.5], ["F", "18h", 0.1295, 0.8705, 0.9363], ["F", "18h", 0.1315, 0.8685, 0.1916]], "relaxed_in": "r²SCAN+U (U = 1.4 eV on Ti)", "starting_structure": "a calculated one from the Alexandria database"}, "values": {"electron_mass_mₑ": 23, "electron_masses_by_direction_mₑ": {"in the ab plane": 18, "along c": "over 50"}, "electron_density_of_states_mass_mₑ": 11, "effective_density_of_conduction_states_at_300_K_per_cm3": 9.7e+20, "conduction_bottom_at": "zone-boundary point k = (0, 0, 1.5)", "distance_to_the_next_conduction_band_of_its_spin_eV": 0.0, "distance_to_the_conduction_bottom_of_the_other_spin_eV": 0.65, "hole_mass_mₑ": 9.5, "hole_masses_by_direction_mₑ": {"in the ab plane": 6.4, "along c": "over 50"}, "hole_density_of_states_mass_mₑ": 7.6, "effective_density_of_valence_states_at_300_K_per_cm3": 5.2e+20, "valence_top_at": "zone-boundary point k = (0, 0, 1.5)", "distance_to_the_next_valence_band_of_its_spin_eV": 0.19, "distance_to_the_valence_top_of_the_other_spin_eV": "over 3"}, "ground_state": {"method": "r²SCAN+U", "program": "dft", "energy_above_hull_meV_per_atom": 0, "magnetic_order": "ferromagnetic", "kind_of_order_is_decided_in_this_method": false}, "notes_on_the_results": {"notes": ["Electrons, whose edge lies at the zone-boundary point k = (0, 0, 1.5): 17.6 mₑ in the ab plane and 51 along c, with a harmonic mean of 22.5. Their density-of-states mass, that of one band with both spins which would hold as many carriers as all their valleys do, is 11.4 mₑ. At the edge's own wavevector, the next band of its spin lies 0.04 eV higher. Among the states within 0.1 eV of the edge, that vertical distance falls to zero. The other spin's edge lies about 0.65 eV higher.", "Holes, whose edge lies at the zone-boundary point k = (0, 0, 1.5): 6.36 mₑ in the ab plane and 1500 along c, with a harmonic mean of 9.52. Their density-of-states mass, that of one band with both spins which would hold as many carriers as all their valleys do, is 7.58 mₑ. At the edge's own wavevector, the next band of its spin lies 0.51 eV lower. Among the states within 0.1 eV of the edge, that vertical distance falls to about 0.19 eV. The other spin's edge lies about 4.55 eV lower.", "The remaining notes are on the crystal's structure and ground state.", "The magnetic order is undecided, since the lowest states are too close to rank with confidence."], "on_the_method": {"known_error": "We have no test on magnets or on bands as narrow as its electrons' and holes', whose masses depend strongly on the functional and the U, and whose real carriers often hop as small polarons."}}, "run_times": {"this_property": ["r²SCAN+U single point with band energies, 5 runs (18 atoms, 196 k-points, spin-polarised): from 15 s (bands at 26 k-points) to 86 s (bands at 320 k-points) on 16 vCPUs (Intel Xeon), summing to 3.9 min.", "BoltzTraP2, band interpolation and Boltzmann transport (18 atoms, 9 bands, 188 irreducible k-points): 6 s on 4 vCPUs (Intel Xeon).", "Together these used 63 vCPU-minutes."]}}